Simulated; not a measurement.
{"formula": "BaNiRhZn", "space_group": "R3m", "property": "relaxed structure and formation energy", "method": {"name": "r²SCAN", "program": "dft", "known_error": "On magnetic metals in our tests, it missed measured formation enthalpies by 0.08 eV per atom and volumes by 2% on average. Its competing phases and elements may have used any of our builds. Put on one zero, their energies agreed within 0.13 meV per atom in nine of ten, but about one magnetic run in fifty ended in another state."}, "notes": ["A learned potential took the relaxation's first steps, and DFT finished it. No distortion of lower symmetry was looked for, except any that an order of spins or orbitals brings, so the crystal may be unstable against one.", "The hull is built from a list of measured and predicted phases of these elements, in the same method. Most of those were relaxed by a learned potential and then loosely by DFT, which in a few left the potential's cell as it was.", "In our tests the cohesive energies of 22 transition metals missed by 0.4 eV per atom on average, and a compound carries its elements' errors in proportion.", "The states at the Fermi level are averaged over about 0.1 eV.", "The formation energy is relative to bcc Ba, ferromagnetic fcc Ni, fcc Rh and hcp Zn.", "Our list of phases has no other structure of this formula, so none was compared."], "caution": "Some of these results are doubtful; see the notes after them.", "values": {"formation_energy_eV_per_atom": -0.27, "energy_above_hull_meV_per_atom": 29, "cohesive_energy_eV_per_atom": 3.67, "band_gap_eV": 0.0, "states_at_fermi_level_per_eV_per_atom": 0.55, "unenhanced_sommerfeld_coefficient_mJ_per_K2_per_mol_of_atoms": 1.29, "density_g_per_cm3": 6.84, "volume_Å3_per_atom": 22.12, "magnetic_order": "ferromagnetic", "kind_of_order_is_decided_in_this_method": false, "net_moment_μB_per_formula_unit": 0.36, "dimensions_of_bonding": 3, "is_polar": true, "nearest_neighbours_Å": {"Ni–Zn": 2.51, "Rh–Zn": 2.51, "Ba–Ni": 2.88}, "neighbours": {"Ba": "4 Ni (1 at 2.88 and 3 at 3.58 Å), 4 Rh (1 at 2.94 and 3 at 3.54 Å) and 6 Zn (3 at 3.67 and 3 at 3.73 Å)", "Ni": "3 Zn at 2.51 Å, 3 Rh at 2.53 Å and 4 Ba (1 at 2.88 and 3 at 3.58 Å)", "Rh": "3 Zn at 2.51 Å, 3 Ni at 2.53 Å and 4 Ba (1 at 2.94 and 3 at 3.54 Å)", "Zn": "3 Rh at 2.51 Å, 3 Ni at 2.51 Å and 6 Ba (3 at 3.67 and 3 at 3.73 Å) [distorted icosahedron]"}, "lowest_mixture_of_other_formulas": [{"formula": "Ba3Rh4Zn4", "space_group": "I-43m", "share_of_atoms": 0.55, "formation_energy_eV_per_atom": -0.416, "structure_is_from": "OQMD"}, {"formula": "Ni", "share_of_atoms": 0.25}, {"formula": "Ba2RhZn", "space_group": "P6_3/mmc", "share_of_atoms": 0.2, "formation_energy_eV_per_atom": -0.351, "structure_is_from": "OQMD"}], "energy_above_that_mixture_meV_per_atom": 29}, "structure": {"cell": {"a": 4.332, "c": 16.336}, "sites": [["Ba", "3a", 0, 0, 0], ["Ni", "3a", 0, 0, 0.1761], ["Rh", "3a", 0, 0, 0.8202], ["Zn", "3a", 0, 0, 0.4976]], "relaxed_in": "r²SCAN", "before_relaxation": {"source": "a calculated one from the Alexandria database", "space_group": "R3m", "cell": {"a": 4.378, "c": 16.574}, "sites": [["Ba", "3a", 0, 0, 0], ["Ni", "3a", 0, 0, 0.178], ["Rh", "3a", 0, 0, 0.817], ["Zn", "3a", 0, 0, 0.4976]]}}, "notes_on_the_results": {"notes": ["The magnetic order is undecided, since the lowest states are too close to rank with confidence. DFT often gives a metal weak moments that the real one lacks, so this one's may not be real."]}, "run_times": {"relaxation_and_ground_state": ["The learned potential PET-OMat, first guess at the structure, which DFT may not use (4 atoms): 10 s on 4 vCPUs (AMD EPYC).", "r²SCAN single point, 5 runs: from 7 s (4 atoms, 432 k-points, light settings) to 17 s (8 atoms, 256 k-points, spin-polarised, light settings) on 4 vCPUs (AMD EPYC), summing to 52 s.", "r²SCAN single point, 4 runs (spin-polarised): from 14 s (8 atoms, 216 k-points, light settings) to 27 s (8 atoms, 1,352 k-points) on 16 vCPUs (AMD EPYC), summing to 78 s.", "r²SCAN relaxation (4 atoms, 500 k-points, spin-polarised, 5 steps): 25 s on 4 vCPUs (AMD EPYC).", "r²SCAN relaxation, 2 runs (4 atoms, spin-polarised, 5 steps): 37 s (2,704 k-points) and 40 s (2,560 k-points) on 16 vCPUs (AMD EPYC).", "r²SCAN single point with band energies (4 atoms, 2,704 k-points, bands at 264 k-points, spin-polarised): 31 s on 16 vCPUs (AMD EPYC).", "Together these used 55 vCPU-minutes."]}}